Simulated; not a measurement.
{"property": "XPS core-level shifts at a defect", "host": "orthorhombic Si₂N₂O", "formula": "Si2N2O", "space_group": "Cmc2_1", "defect": "B on a site of Si next to F on a site of O", "symbol": "B_Si–F_O(0)", "charge": 0, "series": ["Core-level shifts of B in orthorhombic Si₂N₂O", "Core-level shifts of F in orthorhombic Si₂N₂O", "Core-level shifts of the host's atoms around a guest on a site of Si next to F on a site of O in orthorhombic Si₂N₂O"], "method": "Every value is calculated by DFT, and not measured, in the plane-wave PAW program VASP 6.6.1. The cell has 160 sites, on a lattice from r²SCAN in our DFT code, with one mean-value k-point, a cutoff of 410 eV and the PAW files B_GW, F, N, O and Si_GW. The start is the lowest state of this charge in an earlier search of many sites, shapes and spins, in r²SCAN and HSE06. Its relaxation is in the meta-GGA r²SCAN, as a closed shell. That state's bonds, charges and core levels are used to choose at most three atoms, within 5.5 Å of the defect. On that structure, r²SCAN, the screened hybrid HSE06 and the GGA PBEsol give each one's binding energy as the difference of two total energies (ΔSCF), without and with a whole core hole. Its electron leaves the cell, the valence electrons relax, and the atoms and the other core electrons are held. The hole has no spin, and there is no spin–orbit coupling. Such an energy holds a constant of the PAW file, so only its shift is given, from a reference in the same supercell. Our own code aligns each cell with the perfect one by its far atoms' core levels, and takes out the potential of a charged defect's images, as Kumagai and Oba's point charges (Phys. Rev. B 89, 195205) in the crystal's calculated static permittivity. Bader charges are from critic2, with the smooth valence density summed in the whole density's basins, so they can differ from all-electron ones. The warm-ups start from neutral atoms' density, which in a charged cell draws a harmless warning from VASP's mixer (BRMIX).", "definitions": "A positive shift is to a higher binding energy. It's that between two peaks of one sample, with one Fermi level, in the limit of few defects. A defect that moves the Fermi level also moves all the peaks together, which isn't counted. A charged defect's own potential is counted, with no screening by free carriers or by a nearby defect of the other sign. The initial-state part is from the Kohn–Sham core level in the ground state, and the screening part is the rest, which is negative where the electrons screen the hole better than at the reference. The final state is the one that an SCF with a closed shell reached, and there are no satellites, widths or intensities. Few atoms lie beside a dilute defect, so a shift doesn't show that its peak could be seen. A small v is a vacancy.", "lab_check": "This method missed its lab check, whose mark was a mean miss of 25%. On 36 shifts of a host's atom with one or two known bonds changed, r²SCAN's mean miss was 0.63 eV, or 56% of the measured shifts' mean size (59% in HSE06 and 52% in PBEsol). Of the 34 that were measured at 0.3 eV or more, it gave 33 the right sign and 1 almost no shift, but it gave the smaller shift of Si–H in silicon the wrong sign. All are lines of O, C, Si, Ge or As, so no metal's line was checked, and none was measured at a lone defect in a bulk crystal. They are of the same bond at a surface, at an interface or in a film, where its strain, screening and charge differ. Our shift was too large in 13 of the 14 where our defect was charged (mostly O–H), and too small in 15 of the 22 where it was neutral. On 6 shifts between two forms of a guest, mostly in heavily doped or implanted samples, r²SCAN's mean miss was 2.55 eV (89%), with every sign right. Most of that miss is from two shifts in SiO₂ between forms of opposite charge, which it made about 2.5 times too large.", "known_error": "In our tests in r²SCAN, a cell about twice as large moved 35 shifts at 16 charged defects by a mean 0.02 eV (1.5% of their mean size) and at most 0.08, and 12 shifts at 6 neutral ones by a mean 0.04 eV (6%) and at most 0.15, at a deep defect in silicon. A cutoff of 600 eV with harder PAW files for the light elements moved 20 shifts by a mean 0.01 eV (0.7%). Like atoms' core levels in the perfect cells differ by up to 0.04 eV, and mostly by under 0.01, so a shift of under 0.1 eV means little. Searching 61 defects again, with three times the random moves, found a lower state at 7 of their 183 stable charges (4%).", "notes": ["In our test on one pair of gas molecules, the frozen core of this PAW file for B made the B 1s shift 7% larger than all-electron ΔSCF's in PySCF.", "In our tests on a few gas molecules, the frozen core of this PAW file for Si made Si 2p shifts about 10% larger than all-electron ΔSCF's in PySCF with bonds to F or Cl, and about 20% with bonds to O."], "lines": [{"line": "B 1s", "atom": "B1", "which": "the defect's own B", "neighbours_in_r²SCAN": "3 N at 1.48 to 1.49 Å", "Bader_charge_in_r²SCAN_e": 2.23, "against": "the line of B_Si(-1) in the same crystal", "shift_eV": {"r²SCAN": 0.29, "HSE06": 0.35, "PBEsol": 0.23}, "agreement_between_methods": "The three methods agree on the sign. They span 0.12 eV, or 41% of their mean size.", "parts_in_r²SCAN_eV": {"initial_state": 0.45, "screening": -0.16}, "alignment_and_images_included_in_r²SCAN_eV": 0.54, "reference_sites_in_r²SCAN": [{"neighbours": "1 O at 1.48 Å and 3 N at 1.60 to 1.61 Å", "Bader_charge_e": 2.29}]}, {"line": "F 1s", "atom": "F2", "which": "the defect's own F", "neighbours_in_r²SCAN": "1 Si at 1.61 Å", "Bader_charge_in_r²SCAN_e": -0.87, "against": "the line of F_O(+1) in the same crystal", "shift_eV": {"r²SCAN": -2.86, "HSE06": -2.87, "PBEsol": -2.76}, "agreement_between_methods": "The three methods agree on the sign. They span 0.11 eV, or 4% of their mean size.", "parts_in_r²SCAN_eV": {"initial_state": -3.13, "screening": 0.27}, "alignment_and_images_included_in_r²SCAN_eV": -0.61, "reference_sites_in_r²SCAN": [{"neighbours": "2 Si at 1.79 Å", "Bader_charge_e": -0.92}]}, {"line": "Si 2p", "atom": "Si6", "which": "the Si whose bonds the defect changes most, or one of several such, which is on or near a site of its own, 1.6 Å from the nearest part of the defect", "neighbours_in_r²SCAN": "1 F at 1.61 Å and 3 N at 1.70 to 1.71 Å", "Bader_charge_in_r²SCAN_e": 3.13, "against": "the line of Si in the perfect crystal", "shift_eV": {"r²SCAN": 0.26, "HSE06": 0.27, "PBEsol": 0.23}, "agreement_between_methods": "The three methods agree on the sign. They span 0.04 eV, or 16% of their mean size.", "parts_in_r²SCAN_eV": {"initial_state": 0.17, "screening": 0.09}, "alignment_and_images_included_in_r²SCAN_eV": -0.06, "reference_sites_in_r²SCAN": [{"neighbours": "1 O at 1.63 Å and 3 N at 1.72 to 1.73 Å", "Bader_charge_e": 3.13}]}], "structure_in_r²SCAN": {"shape": "One B lies 0.64 Å from a 4-fold site of Si, with 3 N at 1.48 to 1.49 Å. One F lies on a 2-fold site of O, with 1 Si at 1.61 Å. Those two atoms are 2.43 Å apart.", "largest_force_eV_per_Å": 0.02, "triplet_above_the_closed_shell_at_this_structure_and_k_point_eV": 6.06, "nearest_and_most_shifted_atoms": {"columns": "atom, x, y and z (Å from the defect's middle), Bader charge (e), and initial-state shift (eV; B 1s, F 1s, N 1s, O 1s and Si 2p) from its own site in the perfect crystal, or for one of the defect's own atoms from its reference", "rows": ["B1 1.179 -0.247 -0.152 +2.23 +0.45", "F2 -1.178 0.248 0.153 -0.87 -3.13", "N3 1.530 0.989 0.573 -2.26 +0.13", "N4 1.084 -0.304 -1.627 -2.26 -0.01", "N5 1.061 -1.533 0.586 -2.27 +0.00", "Si6 -2.714 -0.130 -0.125 +3.13 +0.17", "N7 -3.607 1.113 0.636 -2.31 +0.08", "N8 -2.994 -1.640 0.625 -2.31 +0.06", "N9 -3.003 -0.276 -1.798 -2.31 +0.07", "Si10 1.878 -2.881 -0.124 +3.12 -0.12", "Si11 1.873 0.955 -2.515 +3.12 -0.12", "Si12 1.860 0.930 2.275 +3.12 -0.05", "Si13 0.588 -1.750 -2.459 +3.12 -0.02", "Si14 0.585 -1.735 2.237 +3.13 -0.01", "Si15 1.845 2.557 -0.128 +3.12 -0.01", "N16 1.493 2.472 -1.801 -2.31 -0.13", "N17 0.926 -0.270 3.062 -2.31 -0.13", "N18 1.484 -3.048 -1.783 -2.31 -0.11", "O19 3.455 0.658 -2.319 -1.64 -0.12"]}, "references": {"B_Si(-1)": "One B lies on a 4-fold site of Si, with 1 O at 1.48 Å and 3 N at 1.60 to 1.61 Å.", "F_O(+1)": "One F lies on a 2-fold site of O, with 2 Si at 1.79 Å."}, "primitive_cell_Å": ["0.0000 0.0000 4.8559", "4.4423 2.7505 0.0000", "-4.4423 2.7505 0.0000"], "supercell_matrix": [[-2, 2, 1], [-2, -2, -1], [0, -2, 1]], "nearest_image_Å": 13.5}, "run_times": ["r²SCAN relaxation in VASP, with core levels and a triplet's single point, 3 runs (160 atoms): 799 to 1,324 s each on 16 vCPUs (AMD EPYC).", "r²SCAN relaxation of the perfect cell in VASP, with core levels (160 atoms): 292 s on 16 vCPUs (AMD EPYC).", "r²SCAN single point in VASP, and its Bader charges in critic2, 4 runs (160 atoms): 236 to 437 s each on 16 vCPUs (AMD EPYC).", "r²SCAN single points without a core hole and with each, in VASP, from a semilocal warm-up, 5 runs (160 atoms): 329 to 1,193 s each on 16 vCPUs (AMD EPYC).", "HSE06 single point without a core hole, in VASP, from a semilocal warm-up, 4 runs (160 atoms): 802 to 1,084 s each on 16 vCPUs (AMD EPYC).", "HSE06 single point with a core hole, in VASP, from a semilocal warm-up, 7 runs (160 atoms): 675 to 1,129 s each on 16 vCPUs (AMD EPYC).", "PBEsol single points without a core hole and with each, in VASP, from a semilocal warm-up, 5 runs (160 atoms): 149 to 657 s each on 16 vCPUs (AMD EPYC, Intel Xeon).", "PBEsol single point without a core hole, in VASP, from a semilocal warm-up (160 atoms): 70 s on 16 vCPUs (AMD EPYC)."]}